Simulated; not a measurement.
{"formula": "MnNb2O6", "space_group": "Pbcn", "property": "permittivity and refractive index", "units": {}, "notes": ["The starting structure is a measured one from the Crystallography Open Database, with 36 atoms in the primitive cell.", "The ground states with a U are in r²SCAN+U (U = 1.7 eV on Mn) and PBE+U (U = 3.9 eV on Mn).", "Each ground state has the lowest of a few collinear magnetic orders, which needn't be the real crystal's.", "A method without structure_from relaxed the crystal itself. Its time sums all of its runs on this crystal, with any search of magnetic orders. A method with structure_from starts from that ground state, whose runs its time leaves out, and so does one with relaxed_again_from, which then relaxes the crystal by its own method. Runs on elements and free atoms, which many crystals share, are mostly left out too. Machines differ, so like runs' times can differ severalfold. K-points are counted before symmetry."], "caution": "Some of these results are doubtful; see the notes after them.", "calculated": {"the local density approximation": [{"method": "LDA", "program": "dft", "structure_from": "LDA", "calculation": "the dielectric response", "magnetic_order_of_its_ground_state": "antiferromagnetic", "qualified_as": {"refractive index": "of the electrons alone, at long wavelengths", "birefringence": "of the electrons alone, at long wavelengths; in size"}, "caution": "Some of these results are doubtful; see the notes after them.", "values": {"static permittivity": 29.5, "electronic permittivity": 10.3, "refractive index": 3.21, "birefringence": 0.208}, "details": {"static permittivity": "a mean over directions, with 27.6 along a, 25.1 along b and 35.7 along c of the calculated Pbcn cell", "electronic permittivity": "a mean over directions, with 11.2 along a, 9.82 along b and 9.99 along c of the calculated Pbcn cell", "refractive index": "a mean over directions, with 3.34 along a, 3.13 along b and 3.16 along c of the calculated Pbcn cell"}, "vCPU_hours": 49, "longest_run": "LDA DFPT Γ-point phonons, permittivity and Born charges with their ground state (36 atoms, 60 k-points, 320-point k-mesh for the field's response in a reduced basis, spin-polarised): 3.1 h on 16 vCPUs (Intel Xeon)", "notes_on_the_results": {"notes": ["In LDA, whose gaps are usually too narrow, the least direct gap is only 0.91 eV, so the index and the figures that follow from it may be too large."]}}], "GGAs": [{"method": "BLYP", "program": "dft", "structure_from": "BLYP", "calculation": "the dielectric response", "magnetic_order_of_its_ground_state": "antiferromagnetic", "qualified_as": {"refractive index": "of the electrons alone, at long wavelengths", "birefringence": "of the electrons alone, at long wavelengths; in size"}, "values": {"static permittivity": 30.2, "electronic permittivity": 6.68, "refractive index": 2.59, "birefringence": 0.152}, "details": {"static permittivity": "a mean over directions, with 25.3 along a, 26.2 along b and 39.3 along c of the calculated Pbcn cell", "electronic permittivity": "a mean over directions, with 6.98 along a, 6.2 along b and 6.88 along c of the calculated Pbcn cell", "refractive index": "a mean over directions, with 2.64 along a, 2.49 along b and 2.62 along c of the calculated Pbcn cell"}, "vCPU_hours": 28, "longest_run": "BLYP DFPT Γ-point phonons, permittivity and Born charges with their ground state (36 atoms, 40 k-points, 160-point k-mesh for the field's response in a reduced basis, spin-polarised): 1.7 h on 16 vCPUs (Intel Xeon)"}, {"method": "PBE", "program": "dft", "structure_from": "PBE", "calculation": "the dielectric response", "magnetic_order_of_its_ground_state": "antiferromagnetic", "qualified_as": {"refractive index": "of the electrons alone, at long wavelengths", "birefringence": "of the electrons alone, at long wavelengths; in size"}, "values": {"static permittivity": 29.3, "electronic permittivity": 6.97, "refractive index": 2.64, "birefringence": 0.156}, "details": {"static permittivity": "a mean over directions, with 24.5 along a, 25.2 along b and 38.3 along c of the calculated Pbcn cell", "electronic permittivity": "a mean over directions, with 7.31 along a, 6.49 along b and 7.11 along c of the calculated Pbcn cell", "refractive index": "a mean over directions, with 2.7 along a, 2.55 along b and 2.67 along c of the calculated Pbcn cell"}, "vCPU_hours": 16, "longest_run": "PBE DFPT Γ-point phonons, permittivity and Born charges with their ground state (36 atoms, 40 k-points, 320-point k-mesh for the field's response in a reduced basis, spin-polarised): 61 min on 16 vCPUs (AMD EPYC)"}, {"method": "PBEsol", "program": "dft", "structure_from": "PBEsol", "calculation": "the dielectric response", "magnetic_order_of_its_ground_state": "antiferromagnetic", "qualified_as": {"refractive index": "of the electrons alone, at long wavelengths", "birefringence": "of the electrons alone, at long wavelengths; in size"}, "caution": "Some of these results are doubtful; see the notes after them.", "values": {"static permittivity": 28.3, "electronic permittivity": 8.18, "refractive index": 2.86, "birefringence": 0.18}, "details": {"static permittivity": "a mean over directions, with 24.6 along a, 24.3 along b and 36.1 along c of the calculated Pbcn cell", "electronic permittivity": "a mean over directions, with 8.73 along a, 7.7 along b and 8.11 along c of the calculated Pbcn cell", "refractive index": "a mean over directions, with 2.95 along a, 2.77 along b and 2.85 along c of the calculated Pbcn cell"}, "vCPU_hours": 39, "longest_run": "PBEsol DFPT Γ-point phonons, permittivity and Born charges with their ground state (36 atoms, 60 k-points, 240-point k-mesh for the field's response in a reduced basis, spin-polarised): 2.5 h on 16 vCPUs (Intel Xeon)", "notes_on_the_results": {"notes": ["In PBEsol, whose gaps are usually too narrow, the least direct gap is only 1.27 eV, so the index and the figures that follow from it may be too large."]}}, {"method": "revPBE", "program": "dft", "structure_from": "revPBE", "calculation": "the dielectric response", "magnetic_order_of_its_ground_state": "antiferromagnetic", "qualified_as": {"refractive index": "of the electrons alone, at long wavelengths", "birefringence": "of the electrons alone, at long wavelengths; in size"}, "values": {"static permittivity": 30.9, "electronic permittivity": 6.36, "refractive index": 2.52, "birefringence": 0.148}, "details": {"static permittivity": "a mean over directions, with 25.8 along a, 26.6 along b and 40.3 along c of the calculated Pbcn cell", "electronic permittivity": "a mean over directions, with 6.6 along a, 5.88 along b and 6.62 along c of the calculated Pbcn cell", "refractive index": "a mean over directions, with 2.57 along a, 2.42 along b and 2.57 along c of the calculated Pbcn cell"}, "vCPU_hours": 24, "longest_run": "revPBE DFPT Γ-point phonons, permittivity and Born charges with their ground state (36 atoms, 40 k-points, 160-point k-mesh for the field's response in a reduced basis, spin-polarised): 88 min on 16 vCPUs (Intel Xeon)"}, {"method": "RPBE", "program": "dft", "structure_from": "RPBE", "calculation": "the dielectric response", "magnetic_order_of_its_ground_state": "antiferromagnetic", "qualified_as": {"refractive index": "of the electrons alone, at long wavelengths", "birefringence": "of the electrons alone, at long wavelengths; in size"}, "values": {"static permittivity": 31.7, "electronic permittivity": 6.21, "refractive index": 2.49, "birefringence": 0.155}, "details": {"static permittivity": "a mean over directions, with 26.5 along a, 27.4 along b and 41.3 along c of the calculated Pbcn cell", "electronic permittivity": "a mean over directions, with 6.42 along a, 5.73 along b and 6.49 along c of the calculated Pbcn cell", "refractive index": "a mean over directions, with 2.53 along a, 2.39 along b and 2.55 along c of the calculated Pbcn cell"}, "vCPU_hours": 16, "longest_run": "RPBE DFPT Γ-point phonons, permittivity and Born charges with their ground state (36 atoms, 40 k-points, 160-point k-mesh for the field's response in a reduced basis, spin-polarised): 60 min on 16 vCPUs (AMD EPYC)"}], "GGAs with dispersion forces": [{"method": "PBE+D3", "program": "dft", "structure_from": "PBE+D3", "calculation": "the dielectric response", "magnetic_order_of_its_ground_state": "antiferromagnetic", "qualified_as": {"refractive index": "of the electrons alone, at long wavelengths", "birefringence": "of the electrons alone, at long wavelengths; in size"}, "caution": "Some of these results are doubtful; see the notes after them.", "values": {"static permittivity": 27.9, "electronic permittivity": 7.17, "refractive index": 2.68, "birefringence": 0.162}, "details": {"static permittivity": "a mean over directions, with 23.7 along a, 23.7 along b and 36.3 along c of the calculated Pbcn cell", "electronic permittivity": "a mean over directions, with 7.55 along a, 6.68 along b and 7.27 along c of the calculated Pbcn cell", "refractive index": "a mean over directions, with 2.75 along a, 2.59 along b and 2.7 along c of the calculated Pbcn cell"}, "vCPU_hours": 24, "longest_run": "PBE+D3 DFPT Γ-point phonons, permittivity and Born charges with their ground state (36 atoms, 40 k-points, 320-point k-mesh for the field's response in a reduced basis, spin-polarised): 89 min on 16 vCPUs (Intel Xeon)"}, {"method": "revPBE+D3", "program": "dft", "structure_from": "revPBE+D3", "calculation": "the dielectric response", "magnetic_order_of_its_ground_state": "antiferromagnetic", "qualified_as": {"refractive index": "of the electrons alone, at long wavelengths", "birefringence": "of the electrons alone, at long wavelengths; in size"}, "caution": "Some of these results are doubtful; see the notes after them.", "values": {"static permittivity": 27.6, "electronic permittivity": 7.0, "refractive index": 2.65, "birefringence": 0.157}, "details": {"static permittivity": "a mean over directions, with 23.3 along a, 23.2 along b and 36.2 along c of the calculated Pbcn cell", "electronic permittivity": "a mean over directions, with 7.35 along a, 6.52 along b and 7.12 along c of the calculated Pbcn cell", "refractive index": "a mean over directions, with 2.71 along a, 2.55 along b and 2.67 along c of the calculated Pbcn cell"}, "vCPU_hours": 24, "longest_run": "revPBE+D3 DFPT Γ-point phonons, permittivity and Born charges with their ground state (36 atoms, 40 k-points, 320-point k-mesh for the field's response in a reduced basis, spin-polarised): 88 min on 16 vCPUs (Intel Xeon)"}], "meta-GGAs": [{"method": "r²SCAN+D3, with HSE06's ε∞", "program": "dft", "structure_from": "r²SCAN+D3", "calculation": "the dielectric response", "magnetic_order_of_its_ground_state": "antiferromagnetic", "caution": "Some of these results are doubtful; see the notes after them.", "values": {"static permittivity": 23.0}, "details": {"static permittivity": "a mean over directions, with 18.2 along a, 19.8 along b and 30.9 along c of the calculated Pbcn cell"}, "vCPU_hours": 49, "longest_run": "r²SCAN+D3 finite-difference Γ-point phonons with their ground state (36 atoms, 40 k-points, spin-polarised): 23 min on 16 vCPUs (AMD EPYC)", "time_is_shared_with": ["HSE06"]}, {"method": "r²SCAN+D4, with HSE06's ε∞", "program": "dft", "structure_from": "r²SCAN+D4", "calculation": "the dielectric response", "magnetic_order_of_its_ground_state": "antiferromagnetic", "values": {"static permittivity": 23.1}, "details": {"static permittivity": "a mean over directions, with 18.2 along a, 19.8 along b and 31.1 along c of the calculated Pbcn cell"}, "vCPU_hours": 53, "longest_run": "r²SCAN+D4 finite-difference Γ-point phonons with their ground state (36 atoms, 40 k-points, spin-polarised): 32 min on 16 vCPUs (AMD EPYC)", "time_is_shared_with": ["HSE06"]}, {"method": "r²SCAN+rVV10, with HSE06's ε∞", "program": "dft", "structure_from": "r²SCAN+rVV10", "calculation": "the dielectric response", "magnetic_order_of_its_ground_state": "antiferromagnetic", "values": {"static permittivity": 22.8}, "details": {"static permittivity": "a mean over directions, with 18.1 along a, 19.6 along b and 30.7 along c of the calculated Pbcn cell"}, "vCPU_hours": 67, "longest_run": "r²SCAN+rVV10 finite-difference Γ-point phonons with their ground state (36 atoms, 40 k-points, spin-polarised): 62 min on 16 vCPUs (AMD EPYC)", "time_is_shared_with": ["HSE06"]}, {"method": "r²SCAN, with HSE06's ε∞", "program": "dft", "structure_from": "r²SCAN", "calculation": "the dielectric response", "magnetic_order_of_its_ground_state": "antiferromagnetic", "values": {"static permittivity": 23.4}, "details": {"static permittivity": "a mean over directions, with 18.4 along a, 20.2 along b and 31.6 along c of the calculated Pbcn cell"}, "vCPU_hours": 57, "longest_run": "r²SCAN finite-difference Γ-point phonons with their ground state (36 atoms, 40 k-points, spin-polarised): 24 min on 16 vCPUs (AMD EPYC)", "time_is_shared_with": ["HSE06"]}], "functionals with a Hubbard U": [{"method": "PBE+U", "program": "dft", "structure_from": "PBE+U", "calculation": "the dielectric response", "magnetic_order_of_its_ground_state": "antiferromagnetic", "qualified_as": {"refractive index": "of the electrons alone, at long wavelengths", "birefringence": "of the electrons alone, at long wavelengths; in size"}, "values": {"static permittivity": 25.8, "electronic permittivity": 5.36, "refractive index": 2.32, "birefringence": 0.143}, "details": {"static permittivity": "a mean over directions, with 19.9 along a, 22.7 along b and 34.8 along c of the calculated Pbcn cell", "electronic permittivity": "a mean over directions, with 5.26 along a, 5.08 along b and 5.75 along c of the calculated Pbcn cell", "refractive index": "a mean over directions, with 2.29 along a, 2.25 along b and 2.4 along c of the calculated Pbcn cell"}, "vCPU_hours": 8.4, "longest_run": "PBE+U DFPT Γ-point phonons, permittivity and Born charges with their ground state (36 atoms, 24 k-points, 96-point k-mesh for the field's response in a reduced basis, spin-polarised): 31 min on 16 vCPUs (AMD EPYC)"}, {"method": "r²SCAN+U, with HSE06's ε∞", "program": "dft", "structure_from": "r²SCAN+U", "calculation": "the dielectric response", "magnetic_order_of_its_ground_state": "antiferromagnetic", "values": {"static permittivity": 22.7}, "details": {"static permittivity": "a mean over directions, with 17.3 along a, 19.8 along b and 30.9 along c of the calculated Pbcn cell"}, "vCPU_hours": 414, "longest_run": "r²SCAN+U finite-difference Γ-point phonons with their ground state (72 atoms, 24 k-points, spin-polarised): 3.3 h on 16 vCPUs (AMD EPYC)", "time_is_shared_with": ["HSE06"]}], "hybrid functionals": [{"method": "B3LYP", "program": "dft", "structure_from": "B3LYP", "calculation": "the dielectric response", "magnetic_order_of_its_ground_state": "antiferromagnetic", "qualified_as": {"refractive index": "of the electrons alone, at long wavelengths", "birefringence": "of the electrons alone, at long wavelengths; in size"}, "values": {"static permittivity": 24.7, "electronic permittivity": 4.81, "refractive index": 2.19, "birefringence": 0.119}, "details": {"static permittivity": "a mean over directions, with 19.5 along a, 21.9 along b and 32.6 along c of the calculated Pbcn cell", "electronic permittivity": "a mean over directions, with 4.78 along a, 4.56 along b and 5.08 along c of the calculated Pbcn cell", "refractive index": "a mean over directions, with 2.19 along a, 2.14 along b and 2.25 along c of the calculated Pbcn cell"}, "vCPU_hours": 74, "longest_run": "B3LYP DFPT Γ-point phonons with their ground state (36 atoms, 12 k-points, spin-polarised): 2.0 h on 32 vCPUs (Intel Xeon)"}, {"method": "HSE06", "program": "dft", "structure_from": "r²SCAN+U", "calculation": "the dielectric response", "magnetic_order_of_its_ground_state": "antiferromagnetic", "qualified_as": {"electronic permittivity": "on the structure from r²SCAN+U", "refractive index": "on the structure from r²SCAN+U, of the electrons alone, at long wavelengths", "birefringence": "on the structure from r²SCAN+U, of the electrons alone, at long wavelengths; in size"}, "values": {"electronic permittivity": 4.83, "refractive index": 2.2, "birefringence": 0.109}, "details": {"electronic permittivity": "a mean over directions, with 4.8 along a, 4.6 along b and 5.08 along c of the calculated Pbcn cell", "refractive index": "a mean over directions, with 2.19 along a, 2.15 along b and 2.25 along c of the calculated Pbcn cell"}, "vCPU_hours": 67, "longest_run": "HSE06 DFPT permittivity and Born charges with their ground state (72 atoms, 6 k-points, spin-polarised): 2.1 h on 32 vCPUs (AMD EPYC)", "time_is_shared_with": ["r²SCAN+U, with HSE06's ε∞"]}, {"method": "HSE06", "program": "dft", "structure_from": "HSE06", "calculation": "the dielectric response", "magnetic_order_of_its_ground_state": "antiferromagnetic", "qualified_as": {"refractive index": "of the electrons alone, at long wavelengths", "birefringence": "of the electrons alone, at long wavelengths; in size"}, "values": {"static permittivity": 23.3, "electronic permittivity": 4.74, "refractive index": 2.18, "birefringence": 0.108}, "details": {"static permittivity": "a mean over directions, with 18.5 along a, 20.6 along b and 30.9 along c of the calculated Pbcn cell", "electronic permittivity": "a mean over directions, with 4.7 along a, 4.52 along b and 4.99 along c of the calculated Pbcn cell", "refractive index": "a mean over directions, with 2.17 along a, 2.13 along b and 2.23 along c of the calculated Pbcn cell"}, "vCPU_hours": 109, "longest_run": "HSE06 DFPT Γ-point phonons with their ground state (36 atoms, 12 k-points, spin-polarised): 3.2 h on 32 vCPUs (Intel Xeon)"}, {"method": "HSE06", "program": "dft", "structure_from": "r²SCAN", "calculation": "the dielectric response", "magnetic_order_of_its_ground_state": "antiferromagnetic", "qualified_as": {"electronic permittivity": "on the structure from r²SCAN", "refractive index": "on the structure from r²SCAN, of the electrons alone, at long wavelengths", "birefringence": "on the structure from r²SCAN, of the electrons alone, at long wavelengths; in size"}, "values": {"electronic permittivity": 4.95, "refractive index": 2.22, "birefringence": 0.107}, "details": {"electronic permittivity": "a mean over directions, with 4.93 along a, 4.71 along b and 5.19 along c of the calculated Pbcn cell", "refractive index": "a mean over directions, with 2.22 along a, 2.17 along b and 2.28 along c of the calculated Pbcn cell"}, "vCPU_hours": 12, "longest_run": "HSE06 DFPT permittivity and Born charges with their ground state (36 atoms, 12 k-points, spin-polarised): 21 min on 32 vCPUs (Intel Xeon)", "time_is_shared_with": ["r²SCAN, with HSE06's ε∞"]}, {"method": "HSE06", "program": "dft", "structure_from": "r²SCAN+rVV10", "calculation": "the dielectric response", "magnetic_order_of_its_ground_state": "antiferromagnetic", "qualified_as": {"electronic permittivity": "on the structure from r²SCAN+rVV10", "refractive index": "on the structure from r²SCAN+rVV10, of the electrons alone, at long wavelengths", "birefringence": "on the structure from r²SCAN+rVV10, of the electrons alone, at long wavelengths; in size"}, "values": {"electronic permittivity": 5.02, "refractive index": 2.24, "birefringence": 0.103}, "details": {"electronic permittivity": "a mean over directions, with 5.02 along a, 4.79 along b and 5.25 along c of the calculated Pbcn cell", "refractive index": "a mean over directions, with 2.24 along a, 2.19 along b and 2.29 along c of the calculated Pbcn cell"}, "vCPU_hours": 15, "longest_run": "HSE06 DFPT permittivity and Born charges with their ground state (36 atoms, 12 k-points, spin-polarised): 27 min on 32 vCPUs (Intel Xeon)", "time_is_shared_with": ["r²SCAN+rVV10, with HSE06's ε∞"]}, {"method": "HSE06", "program": "dft", "structure_from": "r²SCAN+D3", "calculation": "the dielectric response", "magnetic_order_of_its_ground_state": "antiferromagnetic", "qualified_as": {"electronic permittivity": "on the structure from r²SCAN+D3", "refractive index": "on the structure from r²SCAN+D3, of the electrons alone, at long wavelengths", "birefringence": "on the structure from r²SCAN+D3, of the electrons alone, at long wavelengths; in size"}, "values": {"electronic permittivity": 4.96, "refractive index": 2.23, "birefringence": 0.106}, "details": {"electronic permittivity": "a mean over directions, with 4.95 along a, 4.73 along b and 5.2 along c of the calculated Pbcn cell", "refractive index": "a mean over directions, with 2.22 along a, 2.17 along b and 2.28 along c of the calculated Pbcn cell"}, "vCPU_hours": 8.4, "longest_run": "HSE06 DFPT permittivity and Born charges with their ground state (36 atoms, 12 k-points, spin-polarised): 15 min on 32 vCPUs (AMD EPYC)", "time_is_shared_with": ["r²SCAN+D3, with HSE06's ε∞"]}, {"method": "HSE06", "program": "dft", "structure_from": "r²SCAN+D4", "calculation": "the dielectric response", "magnetic_order_of_its_ground_state": "antiferromagnetic", "qualified_as": {"electronic permittivity": "on the structure from r²SCAN+D4", "refractive index": "on the structure from r²SCAN+D4, of the electrons alone, at long wavelengths", "birefringence": "on the structure from r²SCAN+D4, of the electrons alone, at long wavelengths; in size"}, "values": {"electronic permittivity": 4.98, "refractive index": 2.23, "birefringence": 0.105}, "details": {"electronic permittivity": "a mean over directions, with 4.97 along a, 4.75 along b and 5.22 along c of the calculated Pbcn cell", "refractive index": "a mean over directions, with 2.23 along a, 2.18 along b and 2.28 along c of the calculated Pbcn cell"}, "vCPU_hours": 8.3, "longest_run": "HSE06 DFPT permittivity and Born charges with their ground state (36 atoms, 12 k-points, spin-polarised): 15 min on 32 vCPUs (AMD EPYC)", "time_is_shared_with": ["r²SCAN+D4, with HSE06's ε∞"]}, {"method": "HSE06+D3", "program": "dft", "structure_from": "HSE06+D3", "calculation": "the dielectric response", "magnetic_order_of_its_ground_state": "antiferromagnetic", "qualified_as": {"refractive index": "of the electrons alone, at long wavelengths", "birefringence": "of the electrons alone, at long wavelengths; in size"}, "caution": "Some of these results are doubtful; see the notes after them.", "values": {"static permittivity": 21.9, "electronic permittivity": 4.83, "refractive index": 2.2, "birefringence": 0.101}, "details": {"static permittivity": "a mean over directions, with 17.5 along a, 19.2 along b and 29.1 along c of the calculated Pbcn cell", "electronic permittivity": "a mean over directions, with 4.8 along a, 4.62 along b and 5.07 along c of the calculated Pbcn cell", "refractive index": "a mean over directions, with 2.19 along a, 2.15 along b and 2.25 along c of the calculated Pbcn cell"}, "vCPU_hours": 60, "longest_run": "HSE06+D3 DFPT Γ-point phonons with their ground state (36 atoms, 12 k-points, spin-polarised): 1.7 h on 32 vCPUs (AMD EPYC)"}, {"method": "HSEsol", "program": "dft", "structure_from": "HSEsol", "calculation": "the dielectric response", "magnetic_order_of_its_ground_state": "antiferromagnetic", "qualified_as": {"refractive index": "of the electrons alone, at long wavelengths", "birefringence": "of the electrons alone, at long wavelengths; in size"}, "values": {"static permittivity": 22.0, "electronic permittivity": 4.9, "refractive index": 2.21, "birefringence": 0.0994}, "details": {"static permittivity": "a mean over directions, with 17.7 along a, 19.4 along b and 29 along c of the calculated Pbcn cell", "electronic permittivity": "a mean over directions, with 4.88 along a, 4.69 along b and 5.13 along c of the calculated Pbcn cell", "refractive index": "a mean over directions, with 2.21 along a, 2.17 along b and 2.26 along c of the calculated Pbcn cell"}, "vCPU_hours": 107, "longest_run": "HSEsol DFPT Γ-point phonons with their ground state (36 atoms, 12 k-points, spin-polarised): 3.0 h on 32 vCPUs (Intel Xeon)"}, {"method": "PBE0", "program": "dft", "structure_from": "PBE0", "calculation": "the dielectric response", "magnetic_order_of_its_ground_state": "antiferromagnetic", "qualified_as": {"refractive index": "of the electrons alone, at long wavelengths", "birefringence": "of the electrons alone, at long wavelengths; in size"}, "values": {"static permittivity": 23.2, "electronic permittivity": 4.7, "refractive index": 2.17, "birefringence": 0.108}, "details": {"static permittivity": "a mean over directions, with 18.4 along a, 20.4 along b and 30.7 along c of the calculated Pbcn cell", "electronic permittivity": "a mean over directions, with 4.66 along a, 4.48 along b and 4.95 along c of the calculated Pbcn cell", "refractive index": "a mean over directions, with 2.16 along a, 2.12 along b and 2.23 along c of the calculated Pbcn cell"}, "vCPU_hours": 83, "longest_run": "PBE0 DFPT Γ-point phonons with their ground state (36 atoms, 12 k-points, spin-polarised): 2.3 h on 32 vCPUs (Intel Xeon)"}]}, "without_a_value": [{"methods": ["the dielectric response, on r²SCANh"], "why": "It ran, and gave no value of this that we count. Its report says: A magnet's response isn't set up here in r²SCANh."}, {"methods": ["the dielectric response, on r²SCAN0"], "why": "It ran, and gave no value of this that we count. Its report says: A magnet's response isn't set up here in r²SCAN0."}], "notes_on_the_results": {"notes_on_several_methods": [{"methods": ["PBE+D3", "revPBE+D3", "r²SCAN+D3, with HSE06's ε∞", "HSE06, on the structure from r²SCAN+D3", "HSE06+D3"], "note": "D3's coefficients change steeply with this crystal's size, which may have given it a false cell, energy, modulus or magnetic order."}]}}